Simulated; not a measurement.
{"formula": "HfO2", "space_group": "Pnma", "property": "point defect", "of": {"defect": "V on Hf's site"}, "method": {"name": "r²SCAN supercell at one k-point, searched from several starting structures in PBEsol, relaxed in VASP, given its energies by single points in our DFT code, corrected for its size, and set against HSE06's band edges", "program": "VASP 6.6.1 for the supercells' structures, with our DFT code for their energies, our DFT code for the band edges and the permittivity, and pydefect 0.10.1 for the correction", "known_error": "Twenty-nine levels of Ti to Cu, nearly all in tetrahedral semiconductors, were 0.2 eV from measured ones on average, but both in gaps of over 3.5 eV were 0.8 too high; formation energies were 0.5 eV off for Schottky and Frenkel pairs, nearly all in halides, and a like calculation of neutral oxygen vacancies was 0.8 eV off. All those tests but the oxygen vacancies' had VASP's energies for the supercells, and not our DFT code's. The cells weren't relaxed again in our DFT code, which would usually change the energies only slightly. A capture's relaxation and emission peak are more sensitive to that."}, "notes": ["Charges from +1 to −3 were calculated, in a supercell of 96 atoms whose images lie 10.8 Å apart. There, at one mean-value k-point, away from Γ, VASP relaxed 26 defect structures with PBEsol, and then, with r²SCAN, the best at each charge that the defect held. A relaxation stops, often at its first step in the second functional, once it is predicted to gain under 4 meV more in the first or 8 meV in the second, and that gain is counted. One that runs out of steps may have up to 50 meV left. The size correction (after Kumagai and Oba) uses a static permittivity of 25 to 27 by axis.", "Where V has a partly filled d or f shell, its levels are less sure, since r²SCAN misplaces such a shell.", "The remaining notes are on the crystal's structure and ground state.", "The gap in r²SCAN is typically 20 to 30% too narrow, by our tests."], "caution": "Some of these results are doubtful; see the notes after them.", "values": {"host_band_gap_eV": 4.98, "stable_charges": [1, 0, -1, -2], "transition_levels": [{"charges": "+1/0", "above_valence_band_eV": 1.67, "below_conduction_band_eV": 3.31}, {"charges": "0/-1", "above_valence_band_eV": 2.34, "below_conduction_band_eV": 2.64}, {"charges": "-1/-2", "above_valence_band_eV": 4.33, "below_conduction_band_eV": 0.65}], "formation_energy_with_fermi_level_at_valence_band_top_eV": {"+1": -0.14, "0": 1.53, "-1": 3.87, "-2": 8.2}, "formation_energy_with_fermi_level_in_mid_gap_eV": 1.38, "growth_for_these_energies": {"favours_the_defect": "most", "chemical_potentials_from_elements_at_0_K_eV": {"V": -3.42, "Hf": -6.55}, "in_equilibrium_with": ["solid V₅O₉", "solid HfV₂O₇ from the Materials Project"]}, "unpaired_electrons": {"+1": 0, "0": 1, "-1": 2, "-2": 3}, "capture_of_a_carrier": {"charge_before": 0, "captures": "electron", "zero_phonon_line_eV": 2.64, "relaxation_energy_eV": 0.81, "mean_phonon_energy_meV": 69, "huang_rhys_factor": 11.8, "classical_barrier_to_nonradiative_capture_eV": 1.03, "emission_peak_if_radiative_eV": 1.83, "emission_width_at_300_K_eV": 0.6}}, "structure": {"cell": {"a": 5.541, "b": 3.317, "c": 6.468}, "sites": [["Hf", "4c", 0.2479, 0.25, 0.109], ["O", "4c", 0.3602, 0.25, 0.4244], ["O", "4c", 0.4775, 0.25, 0.8404]], "relaxed_in": "r²SCAN", "starting_structure": "a calculated one from the Materials Project"}, "ground_state": {"method": "r²SCAN", "program": "our DFT code", "energy_above_hull_meV_per_atom": 116, "magnetic_order": "none"}, "notes_on_the_results": {"notes": ["Aligned by the mean electrostatic potential, HSE06's valence-band top lies 0.70 eV below r²SCAN's, and its conduction-band bottom 0.35 eV above r²SCAN's, whose gap is 3.93 eV with the supercell's settings. These values leave out spin–orbit coupling, which narrows the ground state's gap by 0.05 eV. Unless it is said below, a deep level stays put while those edges move, so its depth changes by that edge's shift.", "The formation energies and levels are from single points in our DFT code with r²SCAN, at the same k-point, on the structures that VASP relaxed: the perfect cell's and the defect's at charges of +1, 0, −1, −2 and −3. The elements' energies are our DFT code's too, as the chemical potentials are. The structures, the spins, the orbitals that decide which states count and the relaxation that follows a capture are VASP's. So are r²SCAN's own gap and band edges above.", "At a charge of +1, it has 7 O at 1.98 to 2.09 Å, where Hf had 9 O at 2.13 to 2.56 Å (of which 2 O are now 2.83 Å away). At a charge of 0, with one unpaired electron and 86% of the atoms' spin on one V, it has 7 O at 1.94 to 2.20 Å, where Hf had 9 O at 2.13 to 2.56 Å (of which 2 O are now 2.83 to 2.98 Å away). At a charge of −1, with two unpaired electrons and 95% of the atoms' spin on one V, it has 7 O at 1.94 to 2.26 Å, where Hf had 9 O at 2.13 to 2.56 Å (of which 2 O are now 2.95 Å away), and lies 0.3 Å off the site. At a charge of −2, with three unpaired electrons and 93% of the atoms' spin on one V, it has 6 O at 2.00 to 2.23 Å, where Hf had 9 O at 2.13 to 2.56 Å (of which 3 O are now 2.61 to 2.98 Å away), and lies 0.3 Å off the site.", "At a charge of 0 the defect can capture an electron from the conduction-band bottom, which frees 2.64 eV. The atoms then move, by 2.0 amu^½ Å in mass-weighted distance, and give 0.81 eV to phonons, so the emission peaks at 1.83 eV. Of that relaxation, 0.29 eV is the correction for the cell's size, mostly for the ions' polarisation beyond it. The motion and its forces are only those within the cell. By the forces that set off that motion, the phonons' mean energy is 69 meV, and so the Huang–Rhys factor is 12. That makes the band 0.56 eV wide at half its height in the cold, and 0.60 eV at 300 K. The two states' parabolas cross 1.0 eV up, which is the classical barrier to capture without light. Any error in HSE06's gap passes into these energies. Stiff modes rule the phonons' mean energy, so the Huang–Rhys factor is a lower bound. This isn't the light of a transition within V's own d or f shells, which wasn't calculated. In our tests in GaN, this method's emission peaks were 0.15 to 0.9 eV too low.", "With the Fermi level at the valence-band top, the formation energy is 15.07 eV at a charge of −3. By these runs that charge is never stable, and in a larger cell the defect may not keep it.", "O₂ is taken as no richer than at 1000 K and 1 bar, and all else is at 0 K. With the Fermi level less than 0.14 eV above the valence-band top, or less than 1.11 eV below the conduction-band bottom, its energy is below zero, so it would form until it had pushed the Fermi level back.", "Only the nearest neighbours are listed, so longer bonds may be left out. HSE06 often makes so wide a gap too narrow, by a few tenths of an eV or, in the widest, by over 2 eV, so levels may lie further from one edge or both than is given, and one just inside the true gap may be missed. The edges' error also passes into the formation energies of charged states, and of those with a shallow or localised carrier.", "The remaining notes are on the crystal's structure and ground state.", "The crystal lies 116 meV per atom above another structure of this formula, a measured one (COD 1528988) in space group P2_1/c."]}, "run_times": {"this_property": ["Our DFT code, r²SCAN single point (12 atoms, 72 k-points): 4 s on 4 vCPUs (Intel Xeon 6975P-C).", "Our DFT code, HSE06 single point (12 atoms, 54 k-points): 21 s on 16 vCPUs (AMD EPYC).", "Our DFT code, r²SCAN single point with band energies (12 atoms, 250 k-points, bands at 4 k-points): 8 s on 4 vCPUs (AMD EPYC 9R45).", "Our DFT code, r²SCAN DFPT Γ-point phonons, permittivity and Born charges with their ground state (12 atoms, 72 k-points, further k-points of its own for the field's response): 21 s on 16 vCPUs (AMD EPYC).", "pydefect, finite-size charge corrections, 29 runs: 2 to 3 s each on 4 vCPUs, summing to 61 s.", "Our DFT code, r²SCAN single point, 6 runs (96 atoms, 1 k-point): from 57 s (charged cell) to 3.2 min (spin-polarised) on 4 vCPUs (Intel Xeon), summing to 11 min.", "Its runs, timed or not, include those on the perfect crystal, and any on an element, but not those behind its hull of competing phases."]}}